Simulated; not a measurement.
{"formula": "NiRh4Ir", "space_group": "C2/c", "property": "magnetocrystalline anisotropy and orbital moments", "method": {"name": "r²SCAN with spin–orbit coupling, in the projected form, by second variation, summed by tetrahedra, without the spins' canting", "program": "dft", "known_error": "On 20 ferromagnetic metals in our tests, given their measured structures and orders, it had the measured easy direction for 16 and the anisotropy constant within a factor of two for 10, but another order can reverse its sign. r²SCAN has no unique form for spins that can tilt. On 60 random magnets with small cells, in the DFT code but with smearing, older PAW data and coarser k-meshes, the spin–orbit part in its multicollinear form, which we trust less, differed from the projected form's by a median of 21%, and had the other sign for 6."}, "notes": ["The anisotropy field is 2K/M, the magnetic hardness is √(K/μ₀M²), and the bound on the energy product is for a coercivity as large as that field.", "With so heavy an element, second variation can be a third off a self-consistent result.", "The anisotropy is for 0 K, and includes the dipolar energy. We haven't tested the orbital moments against measurements.", "An element's sites are numbered as they come in the structure.", "The remaining notes are on the crystal's structure and ground state.", "r²SCAN can give a metal moments that are too large, or that the real one lacks, and can choose the wrong order."], "values": {"anisotropy_constant_MJ_per_m3": 0.84, "anisotropy_energy_meV_per_magnetic_atom": 0.14, "easy_axis": "[1 0 0.72]", "hard_axis": "[−0.77 0 1]", "direction_is_clear_of_the_k_point_error": true, "anisotropy_field_T": 5.8, "magnetic_hardness_parameter": 2.83, "bound_on_the_energy_product_kJ_per_m3": 26, "spin_magnetisation_T": 0.36, "orbital_moments_μB": {"spins along [1 0 0.72]": {"Ni": 0.061, "Rh1": 0.037, "Rh2": 0.021, "Ir": -0.017}, "spins along b": {"Ni": 0.054, "Rh1": 0.033, "Rh2": 0.02, "Ir": -0.003}}}, "structure": {"cell": {"a": 8.019, "b": 4.636, "c": 9.081, "beta": 107.27}, "sites": [["Ni", "4c", 0.25, 0.25, 0], ["Rh", "8f", 0.0821, 0.2459, 0.4999], ["Rh", "8f", 0.1691, 0.4191, 0.2497], ["Ir", "4e", 0, 0.9115, 0.25]], "relaxed_in": "r²SCAN", "starting_structure": "a calculated one from the Alexandria database"}, "ground_state": {"method": "r²SCAN", "program": "dft", "energy_above_hull_meV_per_atom": 46, "magnetic_order": "ferromagnetic"}, "notes_on_the_results": {"notes": ["Spin–orbit coupling is added to the collinear state by second variation. In r²SCAN the spin moments within atomic spheres are Ni 0.94, Rh1 0.47, Rh2 0.28, Ir 0.19 μB. The magnetic atoms are taken to be those of Ni and Rh1.", "The easiest direction is [1 0 0.72]. Spins along b cost 0.140 meV per magnetic atom more, and along [−0.77 0 1], the hardest, 0.409. The barrier between the first two is K = 0.84 MJ/m³, to within about 0.12 from the k-points and how they are summed.", "In meV per magnetic atom, the energy along b less that along [1 0 0.72] is made of +0.101 from spin–orbit coupling in second variation with smearing, +0.040 from removing the smearing and −0.001 from the dipolar fields between the atoms (without a sample's shape). Half the change in each element's spin–orbit energy is Ni −0.064, Rh +0.014, Ir +0.142. That splits what two elements cause together equally between them, and would add up to the first part if second order were exact.", "Orbital moments are means over a site's atoms, projected on orthogonalised (Löwdin) atomic orbitals, in second variation, and positive where parallel to the atom's spin.", "The dipolar part is summed over the spin density of the run without spin–orbit coupling. It leaves out each atom's field on itself, taking an atom to be all the points that lie nearest to it.", "In its projected form, r²SCAN sees the spin density only along the direction that is being tested, so a tilt of the spins away from that direction has no exchange field. Symmetry lets the spins cant when they lie along some of these directions. The projected form leaves out the energy of that canting, which can exceed the whole anisotropy, and reverse its sign.", "The finest k-mesh has 6,912 points. The directions' energies are summed on it by tetrahedra, which have no smearing but converge more slowly with the k-mesh. The density, the spin and orbital moments and the elements' shares have a Gaussian smearing of 0.1 eV. The PAW data and the cutoff, of 627 eV, are the defaults of the DFT code."]}, "run_times": {"this_property": ["r²SCAN single point (12 atoms, 256 k-points, spin-polarised): 43 s on 8 vCPUs (Intel Xeon).", "NumPy and SciPy, dipolar sum over the spin density: 5 s on 8 vCPUs (Intel Xeon).", "r²SCAN single point with force-theorem magnetic anisotropy, continued from the converged state, 2 runs (12 atoms, 256 k-points, spin-polarised): 6.9 min (2,048-point k-mesh for the non-self-consistent bands) and 18 min (6,912-point k-mesh for the non-self-consistent bands) on 8 vCPUs (Intel Xeon).", "Together these used 3.4 vCPU-hours."]}}